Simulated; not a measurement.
{"formula": "Hf2N2S", "space_group": "Immm", "property": "point defect", "of": {"defect": "S vacancy"}, "method": {"name": "HSE06 supercell at one k-point, with the atoms held where r²SCAN left them after a search in PBEsol, and corrected for its size", "program": "VASP 6.6.1, with our DFT code for the band gap and the permittivities, and pydefect 0.10.1 for the correction", "known_error": "Seven anion vacancies' levels were 0.5 eV from measured ones on average."}, "notes": ["Charges from +2 to −2 were calculated, in a supercell of 60 atoms whose images lie 10.7 Å apart. There, at one mean-value k-point, away from Γ, VASP relaxed nine defect structures with PBEsol, and then, with r²SCAN, the best at each charge that the defect held. A relaxation stops, often at its first step in the second functional, once it is predicted to gain under 4 meV more in the first or 8 meV in the second, and that gain is counted. One that runs out of steps may have up to 50 meV left. The size correction (after Kumagai and Oba) uses a static permittivity of 11 to 45 by axis.", "The remaining notes are on the crystal's structure and ground state.", "A real form can lie above another if it is made at high pressure or temperature. DFT can also misrank two forms, as r²SCAN puts rutile above anatase, and hcp Co above bcc.", "The gap in r²SCAN is typically 20 to 30% too narrow, by our tests."], "caution": "Some of these results are doubtful; see the notes after them.", "values": {"host_band_gap_eV": 3.2, "stable_charges": [2, 1, 0, -1], "further_charges_may_be_stable": true, "transition_levels": [{"charges": "+2/+1", "above_valence_band_eV": 1.41, "below_conduction_band_eV": 1.79}, {"charges": "+1/0", "above_valence_band_eV": 1.99, "below_conduction_band_eV": 1.21}, {"charges": "0/-1", "above_valence_band_eV": 2.93, "below_conduction_band_eV": 0.27}]}, "structure": {"cell": {"a": 3.504, "b": 4.13, "c": 11.454}, "sites": [["Hf", "4i", 0, 0, 0.174], ["N", "4j", 0.5, 0, 0.2786], ["S", "2b", 0, 0.5, 0.5]], "relaxed_in": "r²SCAN", "starting_structure": "a calculated one from the Materials Project"}, "ground_state": {"method": "r²SCAN", "program": "our DFT code", "energy_above_hull_meV_per_atom": 44, "magnetic_order": "none"}, "notes_on_the_results": {"notes": ["VASP then ran HSE06 on five of the defect's structures and on the perfect cell, with the atoms held. Those are the states that were stable in r²SCAN or might become so, and the hybrid hasn't tested any other charge. The valence-band top is the perfect cell's highest level, moved by r²SCAN's step from its k-point to the true top, and the gap of 3.2 eV is HSE06's by our DFT code. These values leave out spin–orbit coupling, which hardly changes the ground state's gap.", "A charge of −2 isn't counted, since its last carriers may belong to the host, and stay near the defect only in so small a cell. But it may be a real state of the defect.", "As the Fermi level rises through the gap, the defect's charge seems to go from +2 to +1, then 0, then −1, then −2. (+2/+1) lies 1.41 eV above the valence-band top and 1.79 eV below the conduction-band bottom. (+1/0) lies 1.99 eV above the valence-band top and 1.21 eV below the conduction-band bottom. (0/−1) lies 2.93 eV above the valence-band top and 0.27 eV below the conduction-band bottom. (−1/−2) isn't settled, and came out 3.08 eV above the valence-band top and 0.13 eV below the conduction-band bottom.", "Counting from the valence-band top, the study from r²SCAN's energies, in the same gap, has (+2/+1) at 1.28 eV; (+1/0) at 1.91 eV; (0/−1) at 2.78 eV.", "At a charge of +2, its 4 nearest Hf (at first 2.65 Å away) move about 0.15 Å outwards, and its 2 nearest N (at first 3.19 Å away) move about 0.1 Å inwards. At a charge of +1, with one unpaired electron and 74% of the atoms' spin on four Hf, its 4 nearest Hf (at first 2.65 Å away) move about 0.05 Å outwards, and its 2 nearest N (at first 3.19 Å away) move about 0.1 Å inwards. At a charge of 0, its 4 nearest Hf (at first 2.65 Å away) move by under 0.05 Å on average, and its 2 nearest N (at first 3.19 Å away) move about 0.1 Å inwards. At a charge of −1, with one unpaired electron and 66% of the atoms' spin on four Hf, its 4 nearest Hf (at first 2.65 Å away) move about 0.05 Å inwards, and its 2 nearest N (at first 3.19 Å away) move about 0.15 Å inwards. At a charge of −2, its 4 nearest Hf (at first 2.65 Å away) move about 0.05 Å inwards, and its 2 nearest N (at first 3.19 Å away) move about 0.2 Å inwards.", "That near the conduction-band bottom, and at so high a charge, (−1/−2) may not lie in the gap at all, given the error of the correction for the cell's size.", "HSE06 often makes so wide a gap too narrow, by a few tenths of an eV or, in the widest, by over 2 eV, so levels may lie further from one edge or both than is given, and one just inside the true gap may be missed.", "The remaining notes are on the crystal's structure and ground state.", "The crystal lies 44 meV per atom above another structure of this formula, one built by analogy with a form of Zr₂N₂S, in space group P6_3/mmc."]}, "run_times": {"this_property": ["Our DFT code, r²SCAN single point (5 atoms, 144 k-points): 6 s on 4 vCPUs (AMD EPYC).", "Our DFT code, HSE06 single point with band energies (5 atoms, 144 k-points, bands at 3 k-points): 44 s on 16 vCPUs (AMD EPYC).", "Our DFT code, r²SCAN single point with band energies (5 atoms, 243 k-points, bands at 4 k-points): 6 s on 4 vCPUs (AMD EPYC).", "Our DFT code, r²SCAN DFPT Γ-point phonons, permittivity and Born charges with their ground state (5 atoms, 200 k-points, further k-points of its own for the field's response): 25 s on 16 vCPUs (AMD EPYC).", "pydefect, finite-size charge corrections, 15 runs: 2 s each on 4 vCPUs (AMD EPYC), summing to 30 s.", "Its runs, timed or not, include those on the perfect crystal, and the semilocal search for the defect's structures."]}}